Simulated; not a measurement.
{"fragment": "SiH2Cl2", "formula": "SiH2Cl2", "face": "C54-TiSi₂(111)", "about": "Part of a network of reactions for the thermal atomic layer deposition of TiSi2 on itself. The slab was cut from the crystal at rev-vdW-DF2's lattice (a = 4.805, b = 8.267, c = 8.541 Å), and is 6.9 Å thick, with its lowest 42% of atoms held and Si outermost. In rev-vdW-DF2 it had the lowest surface energy of 26 endings of 9 low-index faces that aren't polar, each in its smallest cell, at chemical potentials midway between those of the film's equilibria with its two neighbouring solids. In rev-vdW-DF2's tests of this slab with Cl, CO and an adatom, a finer k-mesh than the energies' moved an energy of adsorption by up to 0.01 eV (1.1%), a wider cell (where the site was the same) by 0.006 eV (0.5%), and more held layers by 0.04 eV (3.5%), where the percentages are of those energies' mean size. The film is taken to be this form of the crystal, though it may grow in another, or be amorphous.", "method": "Plane-wave PAW DFT. rev-vdW-DF2 made the structures and vibrations, from starts that learned potentials proposed, and r²SCAN+rVV10, optB88-vdW and RPBE are single points on those structures. optB88-vdW is close kin to rev-vdW-DF2, so their agreement shows little, and RPBE has no dispersion, so it binds large fragments too weakly. A star marks what is adsorbed. Each fragment is alone in its cell on a clean face, where a film that grows is crowded and rough. Energies are electronic, with no zero-point energy unless they say so. The slab is Ti24Si48, with its lowest 30 atoms held, in a cell of 1.36 nm² by 25 Å, with a dipole correction. Its k-mesh is 2×2 shifted for structures and 3×3 for energies, which are extrapolated from a Gaussian smearing of 0.2 eV. Each energy had a search for lower electronic states. rev-vdW-DF2's also tested for a magnet, and the other methods have spin only where it found one. Free molecules and solids were relaxed in rev-vdW-DF2 too, in cells and meshes of their own, and each method has one cutoff for them and the slab. Atoms count as bonded within 1.22 times the sum of their covalent radii plus 0.1 Å, and hollows of different stacking aren't told apart. Wavenumbers are with the slab held still, so by the reduced mass the stretch of a bond to one of its atoms is too low, by up to about half where that atom is much the lighter.", "search": "The learned potential PET-MAD relaxed 112 starts, which were made by bringing the free molecule down onto the face, so a form that lies behind a barrier isn't among them. It then tried 64 changes to the lowest. Another learned potential relaxed 144 more starts. DFT relaxed 5 of the proposed structures.", "known_errors": ["Against 9 binding energies of H, O and small molecules on Ru, Rh and Ir, derived from measurements, the mean absolute error was 0.33 eV (29% of the mean size) in rev-vdW-DF2, 0.49 (43%) in r²SCAN+rVV10, 0.33 (29%) in optB88-vdW and 0.29 (25%) in RPBE. In rev-vdW-DF2, all of them were too strong. RPBE's error is mostly that of NH₃ and two alkanes, which it binds too weakly or not at all. In rev-vdW-DF2, 7 differences between them of over 0.2 eV (0.61 on average) were 25% off, and 100% had the right sign. So rev-vdW-DF2 missed our pass mark (0.2 eV and 25%, with differences under 50% off and 85% right in sign). Trends between faces are barely tested. No measured case had a halogen, a precursor or a large ligand, or was on Mo or a compound.", "A random 75 early fragments were searched again, about three times as hard and from another seed. In rev-vdW-DF2 that found a state over 0.1 eV lower (3% of a mean formation energy) in 6 of them, by at most 0.8 eV. The larger ones among them had had about 50 to 65 starts on PET-MAD, where later ones have 112."], "adsorption_energy_eV": {"reaction": "SiH2Cl2(g) → SiH2Cl2*", "rev-vdW-DF2": -0.46, "r²SCAN+rVV10": -0.47, "optB88-vdW": -0.42, "RPBE": 0.35, "range": "0.82 eV, 193% of their mean size (0.05 eV without RPBE)", "signs": "differ, but only by RPBE's"}, "formation_energy_eV": {"reaction": "2 HCl(g) + SiH4(g) → SiH2Cl2* + 2 H2(g)", "rev-vdW-DF2": -2.05, "r²SCAN+rVV10": -2.13, "optB88-vdW": -2.06, "RPBE": -1.07, "range": "1.06 eV, 58% of their mean size (0.08 eV without RPBE)", "signs": "agree"}, "desorption": {"about": "Whole, by detailed balance with an ideal gas, assuming that every collision sticks with no barrier, on 15 sites a nm². It may react sooner. The adsorbate's atoms vibrate harmonically on a rigid slab, with imaginary modes and those under 50 cm⁻¹ raised to that, which understates the entropy of what is loosely bound.", "°C": [200, 300, 400], "rev-vdW-DF2_zero_point_change_on_adsorbing_eV": -0.05, "free_energy_of_adsorption_at_10_Pa_eV": {"rev-vdW-DF2": [0.71, 0.96, 1.2], "r²SCAN+rVV10": [0.71, 0.95, 1.19], "optB88-vdW": [0.76, 1.0, 1.24]}, "log10_rate_constant_per_s": {"rev-vdW-DF2": [11.5, 12.3, 12.8], "r²SCAN+rVV10": [11.5, 12.2, 12.8], "optB88-vdW": [12.0, 12.7, 13.1], "range": [0.5, 0.5, 0.3]}, "unbound_at_this_structure_or_too_weakly_bound_for_a_rate_in": ["RPBE"]}, "in_rev-vdW-DF2": {"bonded": "Si to 2 Si and 1 Ti; H to 1 Si and 1 Ti", "bonds_to_the_slab_Å": {"Si2–Ti(s)": [2.69], "Si2–Si(s)": [2.77, 2.93], "H3–Ti(s)": [1.81], "H3–Si(s)": [1.89]}, "own_bonds_Å": {"Cl1–Si2": 2.12, "Si2–H3": 1.76, "Si2–H4": 1.5, "Si2–Cl5": 2.11}, "bader_charge_e": -0.55, "bader_charges_e": {"Cl1": -0.74, "Si2": 2.04, "H3": -0.49, "H4": -0.62, "Cl5": -0.74}, "work_function_eV": {"clean": 4.68, "with_it": 5.2}, "d_band_centre_of_the_bonded_atoms_when_clean_eV": 1.13, "largest_move_of_a_slab_atom_Å": 0.13, "wavenumbers_cm-1": "35 41 51 86 117 181 278 414 460 488 662 742 791 1482 2076", "poses_and_their_eV_above_it_on_the_structures_mesh": [["Si to 2 Si and 1 Ti; H to 1 Si and 1 Ti", 0.0], ["no bond to the slab", 0.1], ["no bond to the slab", 0.11]], "structure_Å": "Cl1 0.00 0.00 2.65; Si2 -1.81 -0.48 1.65; H3 -1.49 0.97 0.70; H4 -1.91 -1.95 1.93; Cl5 -3.26 0.41 2.89; Ti(s) -2.14 0.37 -0.88; Si(s) -0.21 -1.19 -0.69; Si(s) -3.85 -1.30 -0.04; Si(s) -0.99 2.64 -0.01"}, "doubts": ["Some of these results are doubtful; see the notes after them."], "notes_on_the_results": {"doubts": ["In DFT 2 of its 5 starts didn't stay whole, and the lowest of those became SiHCl2* + H*, so this minimum may be a high and short-lived one, whose energy is no guide to how strongly the face binds it."]}, "run_times": ["a search for a fragment's poses with the learned potential PET-MAD (77 atoms): 497 s on 16 vCPUs (AMD EPYC).", "relaxations with a learned potential, and not DFT (77 atoms): 8 s on one shared H100.", "rev-vdW-DF2 relaxation of a slab, 6 runs (72 to 77 atoms): 25 to 203 s each on 16 vCPUs (AMD EPYC).", "rev-vdW-DF2 single point on a slab, with a search for lower electronic states, 3 runs (72 to 77 atoms): 14 to 295 s each on 16 vCPUs (AMD EPYC).", "r²SCAN+rVV10 single point on a slab, with a search for lower electronic states, 2 runs (72 to 77 atoms): 85 to 132 s each on 16 vCPUs (AMD EPYC).", "optB88-vdW single point on a slab, with a search for lower electronic states, 2 runs (72 to 77 atoms): 27 to 44 s each on 16 vCPUs (AMD EPYC).", "RPBE single point on a slab, with a search for lower electronic states, 2 runs (72 to 77 atoms): 19 to 41 s each on 16 vCPUs (AMD EPYC).", "rev-vdW-DF2 force constants of an adsorbate by finite differences in the DFT code (77 atoms): 409 s on 16 vCPUs (AMD EPYC)."]}